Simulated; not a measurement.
{"formula": "NbV2WMo5", "space_group": "Cmc2_1", "property": "electric field gradients and quadrupole couplings", "method": {"name": "r²SCAN", "program": "dft", "known_error": "In our tests on 74 crystals, 83 quadrupole couplings of various elements lay typically 10% from the measured ones, and within 25% four times in five, though small ones can be far off."}, "notes": ["Spin–orbit coupling is left out, which can move the gradients at and beside W. In our tests it moved some heavy elements' by next to nothing, and Bi's in Bi₂Se₃ by over half."], "caution": "Some of these results are doubtful; see the notes after them.", "structure": {"cell": {"a": 3.129, "b": 13.296, "c": 13.275}, "sites": [["Nb", "4a", 0, 0.0817, 0], ["V", "4a", 0, 0.4143, 0.0011], ["V", "4a", 0, 0.417, 0.3326], ["W", "4a", 0, 0.2472, 0.5007], ["Mo", "4a", 0, 0.0822, 0.3351], ["Mo", "4a", 0, 0.0838, 0.6688], ["Mo", "4a", 0, 0.25, 0.8348], ["Mo", "4a", 0, 0.2515, 0.1685], ["Mo", "4a", 0, 0.4181, 0.6699]], "relaxed_in": "r²SCAN", "starting_structure": "a calculated one from the Alexandria database"}, "values": {"sites": null}, "ground_state": {"method": "r²SCAN", "program": "dft", "energy_above_hull_meV_per_atom": 44, "magnetic_order": "none"}, "notes_on_the_results": {"notes": ["The gradients are for atoms at rest. Vzz is the tensor's principal value of largest size, in 10²¹ V/m², and η its asymmetry. C_Q is the size of eQVzz/h, for ⁹³Nb, which has spin 9/2 and Q = −320 mb (Stone, IAEA, INDC(NDS)-0833, 2021). A site's number counts its element's sites in the structure's order. None is given as a value, since a gradient at Nb didn't settle.", "The gradient at Nb didn't settle, since its Vzz of about +1.11 changes by 0.42 on a coarser mesh of k-points.", "Vzz at other sites: V1 −0.33, V2 −0.23, W +4.45, Mo1 −0.84, Mo2 −0.73, Mo3 −1.12, Mo4 −1.54, Mo5 −0.98.", "At another element's site that isn't called unsure, a coarser mesh of k-points may change the gradient by up to a quarter, or by 0.04 × 10²¹ V/m² where it is small."]}, "run_times": {"this_property": ["r²SCAN single point with electric field gradients, 2 runs (18 atoms): 19 s (324 k-points) and 79 s (768 k-points) on 16 vCPUs."]}}